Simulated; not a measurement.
{"material": "amorphous MgSrO₂ on 4H-SiC", "family": "amorphous insulators on GaN and silicon carbide", "design": {"channel": "4H-SiC", "host": "Mg", "guest": "Sr", "share": 0.5, "nitrogen": 0}, "what": "one periodic stack of amorphous MgSrO₂ and 4H-SiC(0001), with two interfaces", "formula": "Mg27Sr27C120H24O66Si120", "method": "Quenched from the melt with the learned potential PET-MAD, and partly relaxed in r²SCAN with the channel's inner planes held. The barriers use this stack's line-up, HSE06 edges for the channel, and dielectric-dependent PBE0 edges for the vibrating glass. The channel is two mirrored halves, whose backs are capped with hydrogen and face each other across a gap.", "check_against_measurements": {"summary": "Barriers for holes were compared with 18 photoemission values from three groups, mostly of simple oxides on GaN. A change of insulator within one group's values was 0.63 eV off, against 1.03 eV for predicting no change, but among the metal oxides alone it was hardly better than predicting no change. Barriers for electrons failed the same check (1.6 eV off, no better than no change), and oxynitrides, the interface's own dipole and the other properties are unchecked.", "properties": {"barrier for holes": {"bar": "missed, with an error in a change of 0.63 eV, where 0.5 was allowed and predicting no change gives 1.03", "least_change_taken_as_resolved": "0.65 eV"}}, "failed": {"barrier for electrons": "an error in a change of 1.63 eV, against a bar of 0.50 and 1.60 for predicting no change"}}, "known_limit": "Against 12 measured cases on GaN and SiC, ten of this method's conduction edges were within about 0.8 eV, as often high as low. MgO's was about 3 eV too low, and that of an oxide of Al and Ti 1.5 eV too high. So a change in the barrier for electrons between insulators was no better than predicting none.", "caveats": ["By our own rule, a cell is partly crystallised if its cations' strongest Bragg peak is over half a perfect crystal's. Glassy ones have 0.15 to 0.4 of it, and some lie between.", "The hybrid's gaps of these glasses can miss those of real films by about 2 eV either way. Silica's is 9.9 eV against a measured 8.9 (Afanas'ev and Stesmans, 2000), and MgO's barriers on GaN are 2.3 eV for holes and 0.1 for electrons, against a measured 1.2 and 2.8 (Supardan and colleagues, 2019)."], "quench_ps": 13.8, "partly_crystallised": false, "strongest_bragg_peak_of_the_cations": 0.172, "barriers_ev": {"electrons": -0.653, "holes": 2.436}, "r2scan_gap_at_one_k_point_ev": 1.504, "largest_force_left_ev_angstrom": 0.12, "structure_from_learned_potential": {"lattice_angstrom": [[9.228, 5.328, 0.0], [-9.228, 5.328, 0.0], [0.0, 0.0, 49.758]], "sites_fractional": [["Si", 0.0016, 0.5025, 0.5527], ["Si", 0.1657, 0.8332, 0.5511], ["Si", 0.9976, 0.9978, 0.554], ["Si", 0.1751, 0.3355, 0.5528], ["Si", 0.3329, 0.6676, 0.552], ["Si", 0.3328, 0.1635, 0.5413], ["Si", 0.5046, 0.5026, 0.5502], ["Si", 0.6655, 0.8339, 0.5505], ["Si", 0.5021, 0.0004, 0.5509], ["Si", 0.6674, 0.3303, 0.5518], ["Si", 0.8327, 0.6656, 0.5516], ["Si", 0.8389, 0.1676, 0.5517], ["C", 0.1664, 0.6673, 0.5384], ["C", 0.334, 0.9971, 0.5373], ["C", 0.1649, 0.1642, 0.5387], ["C", 0.3365, 0.5013, 0.5385], ["C", 0.4986, 0.8336, 0.5379], ["C", 0.5016, 0.3321, 0.5377], ["C", 0.6687, 0.6676, 0.5377], ["C", 0.8361, 0.0008, 0.5385], ["C", 0.6699, 0.1671, 0.5385], ["C", 0.8321, 0.4976, 0.5388], ["C", 0.9993, 0.8341, 0.539], ["C", 0.0061, 0.3359, 0.5397], ["Si", 0.1661, 0.6662, 0.5007], ["Si", 0.3333, 0.9981, 0.4991], ["Si", 0.1646, 0.166, 0.4998], ["Si", 0.3335, 0.5009, 0.5006], ["Si", 0.4997, 0.8333, 0.5004], ["Si", 0.5015, 0.3342, 0.4992], ["Si", 0.6672, 0.6673, 0.5002], ["Si", 0.8339, 0.9999, 0.5007], ["Si", 0.6681, 0.1669, 0.5005], ["Si", 0.8335, 0.4994, 0.5007], ["Si", 0.9989, 0.8331, 0.5009], ["Si", 0.0014, 0.3345, 0.5012], ["C", 0.1667, 0.5, 0.4876], ["C", 0.3333, 0.8333, 0.4876], ["C", 0.1667, 1.0, 0.4876], ["C", 0.3333, 0.3333, 0.4876], ["C", 0.5, 0.6667, 0.4876], ["C", 0.5, 0.1667, 0.4876], ["C", 0.6667, 0.5, 0.4876], ["C", 0.8333, 0.8333, 0.4876], ["C", 0.6667, 1.0, 0.4876], ["C", 0.8333, 0.3333, 0.4876], ["C", 0.0, 0.6667, 0.4876], ["C", 0.0, 0.1667, 0.4876], ["Si", 0.1667, 0.5, 0.4495], ["Si", 0.3333, 0.8333, 0.4495], ["Si", 0.1667, 1.0, 0.4495], ["Si", 0.3333, 0.3333, 0.4495], ["Si", 0.5, 0.6667, 0.4495], ["Si", 0.5, 0.1667, 0.4495], ["Si", 0.6667, 0.5, 0.4495], ["Si", 0.8333, 0.8333, 0.4495], ["Si", 0.6667, 1.0, 0.4495], ["Si", 0.8333, 0.3333, 0.4495], ["Si", 0.0, 0.6667, 0.4495], ["Si", 0.0, 0.1667, 0.4495], ["C", 0.1667, 0.6667, 0.4369], ["C", 0.3333, 0.0, 0.4369], ["C", 0.1667, 0.1667, 0.4369], ["C", 0.3333, 0.5, 0.4369], ["C", 0.5, 0.8333, 0.4369], ["C", 0.5, 0.3333, 0.4369], ["C", 0.6667, 0.6667, 0.4369], ["C", 0.8333, 0.0, 0.4369], ["C", 0.6667, 0.1667, 0.4369], ["C", 0.8333, 0.5, 0.4369], ["C", 0.0, 0.8333, 0.4369], ["C", 0.0, 0.3333, 0.4369], ["Si", 0.1667, 0.6667, 0.3989], ["Si", 0.3333, 0.0, 0.3989], ["Si", 0.1667, 0.1667, 0.3989], ["Si", 0.3333, 0.5, 0.3989], ["Si", 0.5, 0.8333, 0.3989], ["Si", 0.5, 0.3333, 0.3989], ["Si", 0.6667, 0.6667, 0.3989], ["Si", 0.8333, 0.0, 0.3989], ["Si", 0.6667, 0.1667, 0.3989], ["Si", 0.8333, 0.5, 0.3989], ["Si", 0.0, 0.8333, 0.3989], ["Si", 0.0, 0.3333, 0.3989], ["C", 1.0, 0.5, 0.3864], ["C", 0.1667, 0.8333, 0.3864], ["C", 0.0, 0.0, 0.3864], ["C", 0.1667, 0.3333, 0.3864], ["C", 0.3333, 0.6667, 0.3864], ["C", 0.3333, 0.1667, 0.3864], ["C", 0.5, 0.5, 0.3864], ["C", 0.6667, 0.8333, 0.3864], ["C", 0.5, 1.0, 0.3864], ["C", 0.6667, 0.3333, 0.3864], ["C", 0.8333, 0.6667, 0.3864], ["C", 0.8333, 0.1667, 0.3864], ["Si", 1.0, 0.5, 0.3483], ["Si", 0.1667, 0.8333, 0.3483], ["Si", 0.0, 0.0, 0.3483], ["Si", 0.1667, 0.3333, 0.3483], ["Si", 0.3333, 0.6667, 0.3483], ["Si", 0.3333, 0.1667, 0.3483], ["Si", 0.5, 0.5, 0.3483], ["Si", 0.6667, 0.8333, 0.3483], ["Si", 0.5, 1.0, 0.3483], ["Si", 0.6667, 0.3333, 0.3483], ["Si", 0.8333, 0.6667, 0.3483], ["Si", 0.8333, 0.1667, 0.3483], ["C", 0.1667, 0.6667, 0.3357], ["C", 0.3333, 0.0, 0.3357], ["C", 0.1667, 0.1667, 0.3357], ["C", 0.3333, 0.5, 0.3357], ["C", 0.5, 0.8333, 0.3357], ["C", 0.5, 0.3333, 0.3357], ["C", 0.6667, 0.6667, 0.3357], ["C", 0.8333, 0.0, 0.3357], ["C", 0.6667, 0.1667, 0.3357], ["C", 0.8333, 0.5, 0.3357], ["C", 0.0, 0.8333, 0.3357], ["C", 0.0, 0.3333, 0.3357], ["H", 0.1667, 0.6667, 0.3142], ["H", 0.3333, 0.0, 0.3142], ["H", 0.1667, 0.1667, 0.3142], ["H", 0.3333, 0.5, 0.3142], ["H", 0.5, 0.8333, 0.3142], ["H", 0.5, 0.3333, 0.3142], ["H", 0.6667, 0.6667, 0.3142], ["H", 0.8333, 0.0, 0.3142], ["H", 0.6667, 0.1667, 0.3142], ["H", 0.8333, 0.5, 0.3142], ["H", 0.0, 0.8333, 0.3142], ["H", 0.0, 0.3333, 0.3142], ["Si", 0.0018, 0.5034, 0.9992], ["Si", 0.1707, 0.8388, 0.9989], ["Si", 0.004, 0.0059, 0.0009], ["Si", 0.1671, 0.3389, 0.9986], ["Si", 0.334, 0.6697, 0.9994], ["Si", 0.3367, 0.1717, 0.9999], ["Si", 0.5009, 0.5027, 0.9992], ["Si", 0.6683, 0.8336, 0.9995], ["Si", 0.5063, 0.0032, 0.999], ["Si", 0.6677, 0.335, 0.0003], ["Si", 0.8396, 0.6737, 0.0004], ["Si", 0.8348, 0.166, 0.0005], ["C", 0.1672, 0.6696, 0.0119], ["C", 0.3376, 0.0039, 0.0118], ["C", 0.1703, 0.1732, 0.0125], ["C", 0.3354, 0.5029, 0.0122], ["C", 0.5023, 0.8348, 0.0122], ["C", 0.5025, 0.3374, 0.0124], ["C", 0.6687, 0.6677, 0.0121], ["C", 0.8336, 0.9996, 0.0129], ["C", 0.6693, 0.1701, 0.013], ["C", 0.8355, 0.5034, 0.0122], ["C", 0.0043, 0.8378, 0.0131], ["C", 0.001, 0.3366, 0.0122], ["Si", 0.1666, 0.6671, 0.0502], ["Si", 0.334, 0.0005, 0.0501], ["Si", 0.1674, 0.1682, 0.0504], ["Si", 0.3337, 0.5003, 0.0502], ["Si", 0.5004, 0.8336, 0.0503], ["Si", 0.5002, 0.334, 0.0505], ["Si", 0.6667, 0.6668, 0.0504], ["Si", 0.833, 0.9996, 0.0507], ["Si", 0.6668, 0.1672, 0.0506], ["Si", 0.8339, 0.5005, 0.0505], ["Si", 0.0009, 0.834, 0.0507], ["Si", 0.0004, 0.3342, 0.0503], ["C", 0.1667, 0.5, 0.0631], ["C", 0.3333, 0.8333, 0.0631], ["C", 0.1667, 1.0, 0.0631], ["C", 0.3333, 0.3333, 0.0631], ["C", 0.5, 0.6667, 0.0631], ["C", 0.5, 0.1667, 0.0631], ["C", 0.6667, 0.5, 0.0631], ["C", 0.8333, 0.8333, 0.0631], ["C", 0.6667, 1.0, 0.0631], ["C", 0.8333, 0.3333, 0.0631], ["C", 0.0, 0.6667, 0.0631], ["C", 0.0, 0.1667, 0.0631], ["Si", 0.1667, 0.5, 0.1012], ["Si", 0.3333, 0.8333, 0.1012], ["Si", 0.1667, 1.0, 0.1012], ["Si", 0.3333, 0.3333, 0.1012], ["Si", 0.5, 0.6667, 0.1012], ["Si", 0.5, 0.1667, 0.1012], ["Si", 0.6667, 0.5, 0.1012], ["Si", 0.8333, 0.8333, 0.1012], ["Si", 0.6667, 1.0, 0.1012], ["Si", 0.8333, 0.3333, 0.1012], ["Si", 0.0, 0.6667, 0.1012], ["Si", 0.0, 0.1667, 0.1012], ["C", 0.1667, 0.6667, 0.1139], ["C", 0.3333, 0.0, 0.1139], ["C", 0.1667, 0.1667, 0.1139], ["C", 0.3333, 0.5, 0.1139], ["C", 0.5, 0.8333, 0.1139], ["C", 0.5, 0.3333, 0.1139], ["C", 0.6667, 0.6667, 0.1139], ["C", 0.8333, 0.0, 0.1139], ["C", 0.6667, 0.1667, 0.1139], ["C", 0.8333, 0.5, 0.1139], ["C", 0.0, 0.8333, 0.1139], ["C", 0.0, 0.3333, 0.1139], ["Si", 0.1667, 0.6667, 0.1518], ["Si", 0.3333, 0.0, 0.1518], ["Si", 0.1667, 0.1667, 0.1518], ["Si", 0.3333, 0.5, 0.1518], ["Si", 0.5, 0.8333, 0.1518], ["Si", 0.5, 0.3333, 0.1518], ["Si", 0.6667, 0.6667, 0.1518], ["Si", 0.8333, 0.0, 0.1518], ["Si", 0.6667, 0.1667, 0.1518], ["Si", 0.8333, 0.5, 0.1518], ["Si", 0.0, 0.8333, 0.1518], ["Si", 0.0, 0.3333, 0.1518], ["C", 1.0, 0.5, 0.1643], ["C", 0.1667, 0.8333, 0.1643], ["C", 0.0, 0.0, 0.1643], ["C", 0.1667, 0.3333, 0.1643], ["C", 0.3333, 0.6667, 0.1643], ["C", 0.3333, 0.1667, 0.1643], ["C", 0.5, 0.5, 0.1643], ["C", 0.6667, 0.8333, 0.1643], ["C", 0.5, 1.0, 0.1643], ["C", 0.6667, 0.3333, 0.1643], ["C", 0.8333, 0.6667, 0.1643], ["C", 0.8333, 0.1667, 0.1643], ["Si", 1.0, 0.5, 0.2024], ["Si", 0.1667, 0.8333, 0.2024], ["Si", 0.0, 0.0, 0.2024], ["Si", 0.1667, 0.3333, 0.2024], ["Si", 0.3333, 0.6667, 0.2024], ["Si", 0.3333, 0.1667, 0.2024], ["Si", 0.5, 0.5, 0.2024], ["Si", 0.6667, 0.8333, 0.2024], ["Si", 0.5, 1.0, 0.2024], ["Si", 0.6667, 0.3333, 0.2024], ["Si", 0.8333, 0.6667, 0.2024], ["Si", 0.8333, 0.1667, 0.2024], ["C", 0.1667, 0.6667, 0.2151], ["C", 0.3333, 0.0, 0.2151], ["C", 0.1667, 0.1667, 0.2151], ["C", 0.3333, 0.5, 0.2151], ["C", 0.5, 0.8333, 0.2151], ["C", 0.5, 0.3333, 0.2151], ["C", 0.6667, 0.6667, 0.2151], ["C", 0.8333, 0.0, 0.2151], ["C", 0.6667, 0.1667, 0.2151], ["C", 0.8333, 0.5, 0.2151], ["C", 0.0, 0.8333, 0.2151], ["C", 0.0, 0.3333, 0.2151], ["H", 0.1667, 0.6667, 0.2366], ["H", 0.3333, 0.0, 0.2366], ["H", 0.1667, 0.1667, 0.2366], ["H", 0.3333, 0.5, 0.2366], ["H", 0.5, 0.8333, 0.2366], ["H", 0.5, 0.3333, 0.2366], ["H", 0.6667, 0.6667, 0.2366], ["H", 0.8333, 0.0, 0.2366], ["H", 0.6667, 0.1667, 0.2366], ["H", 0.8333, 0.5, 0.2366], ["H", 0.0, 0.8333, 0.2366], ["H", 0.0, 0.3333, 0.2366], ["Sr", 0.7145, 0.2302, 0.7773], ["Mg", 0.8306, 0.3184, 0.9511], ["O", 0.5149, 0.2432, 0.7482], ["O", 0.6963, 0.0399, 0.6312], ["O", 0.5203, 0.4908, 0.5822], ["O", 0.4731, 0.1491, 0.6444], ["Sr", 0.7017, 0.8977, 0.767], ["O", 0.6708, 0.8268, 0.966], ["O", 0.8317, 0.9665, 0.9183], ["O", 0.3005, 0.5722, 0.8313], ["O", 0.2932, 0.8516, 0.8547], ["O", 0.3423, 0.5171, 0.9192], ["Sr", 0.495, 0.1388, 0.9336], ["Mg", 0.6803, 0.5126, 0.9501], ["Sr", 0.7256, 0.7031, 0.8845], ["O", 0.9151, 0.6434, 0.8527], ["O", 0.0972, 0.6135, 0.9131], ["Sr", 0.698, 0.8491, 0.6714], ["Mg", 0.4433, 0.6701, 0.722], ["Mg", 0.6175, 0.0173, 0.713], ["O", 0.1692, 0.3543, 0.9659], ["Mg", 0.973, 0.1939, 0.7533], ["O", 0.6498, 0.3194, 0.585], ["Sr", 0.371, 0.7151, 0.8848], ["O", 0.4861, 0.437, 0.6345], ["O", 0.6709, 0.3404, 0.9668], ["Mg", 0.6448, 0.3323, 0.7154], ["Mg", 0.345, 0.2251, 0.7259], ["Mg", 0.6854, 0.4976, 0.6059], ["O", 0.0252, 0.8746, 0.9217], ["Sr", 0.0571, 0.0027, 0.6375], ["O", 0.2414, 0.5456, 0.7055], ["Mg", 0.0081, 0.6863, 0.6026], ["Sr", 0.1274, 0.6586, 0.8265], ["O", 0.1265, 0.7183, 0.778], ["O", 0.0833, 0.7745, 0.6387], ["O", 0.8983, 0.8029, 0.6853], ["Sr", 0.3722, 0.2552, 0.6032], ["O", 0.997, 0.5031, 0.9652], ["Sr", 0.2283, 0.7247, 0.6784], ["O", 0.594, 0.6556, 0.7039], ["O", 0.4944, 0.0129, 0.5831], ["O", 0.0007, 0.388, 0.7489], ["O", 0.7401, 0.2215, 0.9178], ["Mg", 0.8606, 0.8585, 0.9469], ["O", 0.8104, 0.83, 0.6332], ["O", 0.264, 0.0211, 0.7129], ["O", 0.4756, 0.3056, 0.6929], ["O", 0.504, 0.5029, 0.9654], ["O", 0.1601, 0.2342, 0.7344], ["Mg", 0.0147, 0.691, 0.9424], ["Mg", 0.168, 0.0172, 0.9482], ["O", 0.6592, 0.8331, 0.5825], ["Mg", 0.4844, 0.6999, 0.9432], ["O", 0.1713, 0.8441, 0.5834], ["O", 0.6904, 0.2084, 0.6927], ["Mg", 0.5208, 0.6426, 0.8346], ["Mg", 0.5821, 0.3619, 0.6568], ["Sr", 0.343, 0.9509, 0.7555], ["O", 0.8823, 0.1245, 0.7877], ["Sr", 0.5297, 0.9925, 0.8358], ["Sr", 0.0966, 0.4104, 0.6175], ["Sr", 0.5979, 0.5117, 0.763], ["O", 0.6016, 0.8248, 0.8568], ["Mg", 0.6899, 0.9993, 0.944], ["O", 0.8452, 0.6804, 0.9669], ["Mg", 0.7829, 0.6762, 0.7149], ["O", 0.5407, 0.5046, 0.8581], ["Mg", 0.0341, 0.0697, 0.9063], ["Mg", 0.6681, 0.1543, 0.6019], ["O", 0.534, 0.867, 0.9175], ["Mg", 0.2017, 0.4363, 0.7387], ["Sr", 0.9755, 0.2361, 0.8301], ["O", 0.0314, 0.1655, 0.872], ["Sr", 0.3024, 0.3549, 0.8802], ["Sr", 0.954, 0.2939, 0.6951], ["O", 0.0026, 0.5146, 0.5853], ["O", 0.0854, 0.2371, 0.6582], ["O", 0.8237, 0.0706, 0.7246], ["O", 0.8374, 0.165, 0.5845], ["O", 0.6284, 0.6819, 0.7999], ["O", 0.7738, 0.4956, 0.6407], ["O", 0.526, 0.0088, 0.9668], ["Mg", 0.3186, 0.3454, 0.9451], ["O", 0.3285, 0.6668, 0.9669], ["O", 0.9978, 0.0083, 0.5867], ["Sr", 0.7017, 0.4437, 0.8336], ["O", 0.3387, 0.1801, 0.9668], ["Sr", 0.9024, 0.7547, 0.7938], ["O", 0.8333, 0.6571, 0.5842], ["O", 0.3303, 0.667, 0.5843], ["O", 0.2462, 0.1796, 0.9173], ["O", 0.7595, 0.5508, 0.9151], ["Sr", 0.1035, 0.8102, 0.8832], ["Mg", 0.4059, 0.0921, 0.6838], ["O", 0.8503, 0.7921, 0.7499], ["O", 0.5206, 0.9805, 0.7901], ["Sr", 0.3329, 0.4346, 0.6724], ["Sr", 0.7428, 0.049, 0.8852], ["O", 0.4935, 0.8584, 0.7377], ["O", 0.3013, 0.6191, 0.6439], ["O", 0.167, 0.8458, 0.9661], ["O", 0.8318, 0.1598, 0.968], ["O", 0.0088, 0.0096, 0.9685], ["Sr", 0.374, 0.6887, 0.786], ["Mg", 0.1769, 0.5263, 0.9426], ["Sr", 0.865, 0.4372, 0.8906], ["Sr", 0.5035, 0.6525, 0.6137], ["Mg", 0.9545, 0.5446, 0.7571], ["Mg", 0.8042, 0.9752, 0.6053], ["O", 0.4759, 0.9363, 0.6813], ["O", 0.8022, 0.5131, 0.7283], ["Sr", 0.0206, 0.981, 0.718], ["Sr", 0.3382, 0.8471, 0.6164], ["Mg", 0.8787, 0.6964, 0.6522], ["O", 0.1975, 0.3281, 0.5848], ["Mg", 0.6138, 0.0961, 0.6585], ["O", 0.7635, 0.2496, 0.8448], ["O", 0.3911, 0.5438, 0.754], ["O", 0.8055, 0.4917, 0.7887]]}, "structure_after_r2scan": {"lattice_angstrom": [[9.228, 5.328, 0.0], [-9.228, 5.328, 0.0], [0.0, 0.0, 49.758]], "sites_fractional": [["Si", 0.9993, 0.5019, 0.5528], ["Si", 0.1652, 0.8334, 0.5511], ["Si", 0.9949, 0.996, 0.554], ["Si", 0.1721, 0.3344, 0.5519], ["Si", 0.3312, 0.6661, 0.552], ["Si", 0.331, 0.1624, 0.5406], ["Si", 0.5021, 0.4999, 0.5504], ["Si", 0.6609, 0.8299, 0.551], ["Si", 0.4994, 0.9987, 0.5503], ["Si", 0.666, 0.3277, 0.5509], ["Si", 0.8316, 0.6656, 0.5512], ["Si", 0.8357, 0.1647, 0.552], ["C", 0.165, 0.6664, 0.5386], ["C", 0.332, 0.9964, 0.537], ["C", 0.1629, 0.1626, 0.5386], ["C", 0.3353, 0.5005, 0.5385], ["C", 0.4965, 0.8319, 0.5379], ["C", 0.5, 0.3308, 0.5375], ["C", 0.6665, 0.6657, 0.5379], ["C", 0.8325, 0.9978, 0.539], ["C", 0.6685, 0.1649, 0.5382], ["C", 0.8307, 0.4971, 0.5387], ["C", 0.9986, 0.8334, 0.5391], ["C", 0.0024, 0.3342, 0.54], ["Si", 0.1657, 0.666, 0.5008], ["Si", 0.3329, 0.9978, 0.4989], ["Si", 0.1643, 0.1655, 0.4996], ["Si", 0.3337, 0.5011, 0.5006], ["Si", 0.4996, 0.8329, 0.5004], ["Si", 0.5012, 0.3341, 0.4991], ["Si", 0.6667, 0.6671, 0.5003], ["Si", 0.833, 0.9991, 0.501], ["Si", 0.6681, 0.1663, 0.5004], ["Si", 0.8334, 0.4993, 0.5007], ["Si", 0.9987, 0.8329, 0.5009], ["Si", 0.0006, 0.3343, 0.5012], ["C", 0.1667, 0.5, 0.4876], ["C", 0.3333, 0.8333, 0.4876], ["C", 0.1667, 1.0, 0.4876], ["C", 0.3333, 0.3333, 0.4876], ["C", 0.5, 0.6667, 0.4876], ["C", 0.5, 0.1667, 0.4876], ["C", 0.6667, 0.5, 0.4876], ["C", 0.8333, 0.8333, 0.4876], ["C", 0.6667, 1.0, 0.4876], ["C", 0.8333, 0.3333, 0.4876], ["C", 0.0, 0.6667, 0.4876], ["C", 0.0, 0.1667, 0.4876], ["Si", 0.1667, 0.5, 0.4495], ["Si", 0.3333, 0.8333, 0.4495], ["Si", 0.1667, 1.0, 0.4495], ["Si", 0.3333, 0.3333, 0.4495], ["Si", 0.5, 0.6667, 0.4495], ["Si", 0.5, 0.1667, 0.4495], ["Si", 0.6667, 0.5, 0.4495], ["Si", 0.8333, 0.8333, 0.4495], ["Si", 0.6667, 1.0, 0.4495], ["Si", 0.8333, 0.3333, 0.4495], ["Si", 0.0, 0.6667, 0.4495], ["Si", 0.0, 0.1667, 0.4495], ["C", 0.1667, 0.6667, 0.4369], ["C", 0.3333, 0.0, 0.4369], ["C", 0.1667, 0.1667, 0.4369], ["C", 0.3333, 0.5, 0.4369], ["C", 0.5, 0.8333, 0.4369], ["C", 0.5, 0.3333, 0.4369], ["C", 0.6667, 0.6667, 0.4369], ["C", 0.8333, 0.0, 0.4369], ["C", 0.6667, 0.1667, 0.4369], ["C", 0.8333, 0.5, 0.4369], ["C", 0.0, 0.8333, 0.4369], ["C", 0.0, 0.3333, 0.4369], ["Si", 0.1667, 0.6667, 0.3989], ["Si", 0.3333, 0.0, 0.3989], ["Si", 0.1667, 0.1667, 0.3989], ["Si", 0.3333, 0.5, 0.3989], ["Si", 0.5, 0.8333, 0.3989], ["Si", 0.5, 0.3333, 0.3989], ["Si", 0.6667, 0.6667, 0.3989], ["Si", 0.8333, 0.0, 0.3989], ["Si", 0.6667, 0.1667, 0.3989], ["Si", 0.8333, 0.5, 0.3989], ["Si", 0.0, 0.8333, 0.3989], ["Si", 0.0, 0.3333, 0.3989], ["C", 1.0, 0.5, 0.3864], ["C", 0.1667, 0.8333, 0.3864], ["C", 0.0, 0.0, 0.3864], ["C", 0.1667, 0.3333, 0.3864], ["C", 0.3333, 0.6667, 0.3864], ["C", 0.3333, 0.1667, 0.3864], ["C", 0.5, 0.5, 0.3864], ["C", 0.6667, 0.8333, 0.3864], ["C", 0.5, 1.0, 0.3864], ["C", 0.6667, 0.3333, 0.3864], ["C", 0.8333, 0.6667, 0.3864], ["C", 0.8333, 0.1667, 0.3864], ["Si", 1.0, 0.5, 0.3483], ["Si", 0.1667, 0.8333, 0.3483], ["Si", 0.0, 0.0, 0.3483], ["Si", 0.1667, 0.3333, 0.3483], ["Si", 0.3333, 0.6667, 0.3483], ["Si", 0.3333, 0.1667, 0.3483], ["Si", 0.5, 0.5, 0.3483], ["Si", 0.6667, 0.8333, 0.3483], ["Si", 0.5, 1.0, 0.3483], ["Si", 0.6667, 0.3333, 0.3483], ["Si", 0.8333, 0.6667, 0.3483], ["Si", 0.8333, 0.1667, 0.3483], ["C", 0.1667, 0.6667, 0.3357], ["C", 0.3333, 0.0, 0.3357], ["C", 0.1667, 0.1667, 0.3357], ["C", 0.3333, 0.5, 0.3357], ["C", 0.5, 0.8333, 0.3357], ["C", 0.5, 0.3333, 0.3357], ["C", 0.6667, 0.6667, 0.3357], ["C", 0.8333, 0.0, 0.3357], ["C", 0.6667, 0.1667, 0.3357], ["C", 0.8333, 0.5, 0.3357], ["C", 0.0, 0.8333, 0.3357], ["C", 0.0, 0.3333, 0.3357], ["H", 0.1667, 0.6667, 0.3142], ["H", 0.3333, 0.0, 0.3142], ["H", 0.1667, 0.1667, 0.3142], ["H", 0.3333, 0.5, 0.3142], ["H", 0.5, 0.8333, 0.3142], ["H", 0.5, 0.3333, 0.3142], ["H", 0.6667, 0.6667, 0.3142], ["H", 0.8333, 0.0, 0.3142], ["H", 0.6667, 0.1667, 0.3142], ["H", 0.8333, 0.5, 0.3142], ["H", 0.0, 0.8333, 0.3142], ["H", 0.0, 0.3333, 0.3142], ["Si", 0.9986, 0.5002, 0.9999], ["Si", 0.169, 0.8374, 0.9995], ["Si", 0.0004, 0.0029, 0.001], ["Si", 0.1637, 0.3354, 0.9992], ["Si", 0.33, 0.6673, 0.9998], ["Si", 0.3334, 0.1693, 0.9999], ["Si", 0.4972, 0.5008, 0.9996], ["Si", 0.6653, 0.831, 0.0001], ["Si", 0.5029, 0.0009, 0.9988], ["Si", 0.6652, 0.3318, 0.0007], ["Si", 0.8362, 0.6696, 0.0005], ["Si", 0.8321, 0.1622, 0.0007], ["C", 0.1643, 0.6677, 0.0122], ["C", 0.3358, 0.0027, 0.0118], ["C", 0.1673, 0.1702, 0.0125], ["C", 0.3322, 0.5009, 0.0123], ["C", 0.4992, 0.8328, 0.0121], ["C", 0.4998, 0.3353, 0.0122], ["C", 0.6664, 0.6653, 0.0122], ["C", 0.8313, 0.9971, 0.0132], ["C", 0.6669, 0.1671, 0.0129], ["C", 0.8328, 0.5007, 0.0123], ["C", 0.0013, 0.835, 0.0129], ["C", 0.9981, 0.3335, 0.0124], ["Si", 0.1661, 0.6668, 0.0503], ["Si", 0.3339, 0.0004, 0.0501], ["Si", 0.1669, 0.1676, 0.0504], ["Si", 0.3332, 0.4999, 0.0503], ["Si", 0.4998, 0.8333, 0.0502], ["Si", 0.4997, 0.3336, 0.0505], ["Si", 0.6664, 0.6663, 0.0505], ["Si", 0.8326, 0.9991, 0.0508], ["Si", 0.6664, 0.1665, 0.0506], ["Si", 0.8335, 0.5001, 0.0506], ["Si", 0.0002, 0.8334, 0.0506], ["Si", 0.9998, 0.3335, 0.0504], ["C", 0.1667, 0.5, 0.0631], ["C", 0.3333, 0.8333, 0.0631], ["C", 0.1667, 1.0, 0.0631], ["C", 0.3333, 0.3333, 0.0631], ["C", 0.5, 0.6667, 0.0631], ["C", 0.5, 0.1667, 0.0631], ["C", 0.6667, 0.5, 0.0631], ["C", 0.8333, 0.8333, 0.0631], ["C", 0.6667, 1.0, 0.0631], ["C", 0.8333, 0.3333, 0.0631], ["C", 0.0, 0.6667, 0.0631], ["C", 0.0, 0.1667, 0.0631], ["Si", 0.1667, 0.5, 0.1012], ["Si", 0.3333, 0.8333, 0.1012], ["Si", 0.1667, 1.0, 0.1012], ["Si", 0.3333, 0.3333, 0.1012], ["Si", 0.5, 0.6667, 0.1012], ["Si", 0.5, 0.1667, 0.1012], ["Si", 0.6667, 0.5, 0.1012], ["Si", 0.8333, 0.8333, 0.1012], ["Si", 0.6667, 1.0, 0.1012], ["Si", 0.8333, 0.3333, 0.1012], ["Si", 0.0, 0.6667, 0.1012], ["Si", 0.0, 0.1667, 0.1012], ["C", 0.1667, 0.6667, 0.1139], ["C", 0.3333, 0.0, 0.1139], ["C", 0.1667, 0.1667, 0.1139], ["C", 0.3333, 0.5, 0.1139], ["C", 0.5, 0.8333, 0.1139], ["C", 0.5, 0.3333, 0.1139], ["C", 0.6667, 0.6667, 0.1139], ["C", 0.8333, 0.0, 0.1139], ["C", 0.6667, 0.1667, 0.1139], ["C", 0.8333, 0.5, 0.1139], ["C", 0.0, 0.8333, 0.1139], ["C", 0.0, 0.3333, 0.1139], ["Si", 0.1667, 0.6667, 0.1518], ["Si", 0.3333, 0.0, 0.1518], ["Si", 0.1667, 0.1667, 0.1518], ["Si", 0.3333, 0.5, 0.1518], ["Si", 0.5, 0.8333, 0.1518], ["Si", 0.5, 0.3333, 0.1518], ["Si", 0.6667, 0.6667, 0.1518], ["Si", 0.8333, 0.0, 0.1518], ["Si", 0.6667, 0.1667, 0.1518], ["Si", 0.8333, 0.5, 0.1518], ["Si", 0.0, 0.8333, 0.1518], ["Si", 0.0, 0.3333, 0.1518], ["C", 1.0, 0.5, 0.1643], ["C", 0.1667, 0.8333, 0.1643], ["C", 0.0, 0.0, 0.1643], ["C", 0.1667, 0.3333, 0.1643], ["C", 0.3333, 0.6667, 0.1643], ["C", 0.3333, 0.1667, 0.1643], ["C", 0.5, 0.5, 0.1643], ["C", 0.6667, 0.8333, 0.1643], ["C", 0.5, 1.0, 0.1643], ["C", 0.6667, 0.3333, 0.1643], ["C", 0.8333, 0.6667, 0.1643], ["C", 0.8333, 0.1667, 0.1643], ["Si", 1.0, 0.5, 0.2024], ["Si", 0.1667, 0.8333, 0.2024], ["Si", 0.0, 0.0, 0.2024], ["Si", 0.1667, 0.3333, 0.2024], ["Si", 0.3333, 0.6667, 0.2024], ["Si", 0.3333, 0.1667, 0.2024], ["Si", 0.5, 0.5, 0.2024], ["Si", 0.6667, 0.8333, 0.2024], ["Si", 0.5, 1.0, 0.2024], ["Si", 0.6667, 0.3333, 0.2024], ["Si", 0.8333, 0.6667, 0.2024], ["Si", 0.8333, 0.1667, 0.2024], ["C", 0.1667, 0.6667, 0.2151], ["C", 0.3333, 0.0, 0.2151], ["C", 0.1667, 0.1667, 0.2151], ["C", 0.3333, 0.5, 0.2151], ["C", 0.5, 0.8333, 0.2151], ["C", 0.5, 0.3333, 0.2151], ["C", 0.6667, 0.6667, 0.2151], ["C", 0.8333, 0.0, 0.2151], ["C", 0.6667, 0.1667, 0.2151], ["C", 0.8333, 0.5, 0.2151], ["C", 0.0, 0.8333, 0.2151], ["C", 0.0, 0.3333, 0.2151], ["H", 0.1667, 0.6667, 0.2366], ["H", 0.3333, 0.0, 0.2366], ["H", 0.1667, 0.1667, 0.2366], ["H", 0.3333, 0.5, 0.2366], ["H", 0.5, 0.8333, 0.2366], ["H", 0.5, 0.3333, 0.2366], ["H", 0.6667, 0.6667, 0.2366], ["H", 0.8333, 0.0, 0.2366], ["H", 0.6667, 0.1667, 0.2366], ["H", 0.8333, 0.5, 0.2366], ["H", 0.0, 0.8333, 0.2366], ["H", 0.0, 0.3333, 0.2366], ["Sr", 0.6458, 0.1927, 0.7761], ["Mg", 0.8256, 0.3091, 0.9517], ["O", 0.4448, 0.2035, 0.748], ["O", 0.655, 0.0296, 0.6316], ["O", 0.5158, 0.4824, 0.5826], ["O", 0.4166, 0.1292, 0.6439], ["Sr", 0.6362, 0.8643, 0.7655], ["O", 0.6653, 0.8218, 0.9666], ["O", 0.8145, 0.9474, 0.9183], ["O", 0.2351, 0.5259, 0.8299], ["O", 0.2457, 0.8257, 0.8555], ["O", 0.329, 0.5072, 0.9191], ["Sr", 0.4905, 0.1459, 0.9344], ["Mg", 0.6698, 0.5033, 0.9508], ["Sr", 0.6325, 0.659, 0.8893], ["O", 0.8759, 0.5982, 0.8516], ["O", 0.0719, 0.5969, 0.9134], ["Sr", 0.6607, 0.8437, 0.6715], ["Mg", 0.377, 0.6416, 0.7205], ["Mg", 0.5553, 0.9888, 0.7118], ["O", 0.1633, 0.348, 0.9663], ["Mg", 0.9052, 0.1597, 0.7522], ["O", 0.6504, 0.3153, 0.5842], ["Sr", 0.3251, 0.7023, 0.8892], ["O", 0.3815, 0.3862, 0.6349], ["O", 0.6684, 0.3357, 0.967], ["Mg", 0.5776, 0.2981, 0.7149], ["Mg", 0.2776, 0.1904, 0.7252], ["Mg", 0.6849, 0.4915, 0.6021], ["O", 0.0161, 0.8624, 0.9227], ["Sr", 0.0409, 0.0043, 0.6368], ["O", 0.1689, 0.5185, 0.7056], ["Mg", 0.0079, 0.6928, 0.6018], ["Sr", 0.0836, 0.6368, 0.8252], ["O", 0.0476, 0.6872, 0.7775], ["O", 0.0416, 0.7593, 0.6395], ["O", 0.8351, 0.7659, 0.6868], ["Sr", 0.3483, 0.2347, 0.6003], ["O", 0.9921, 0.4977, 0.9658], ["Sr", 0.1762, 0.7049, 0.676], ["O", 0.5236, 0.6294, 0.7002], ["O", 0.489, 0.0106, 0.5824], ["O", 0.9326, 0.3547, 0.7495], ["O", 0.7301, 0.2026, 0.9186], ["Mg", 0.8524, 0.8505, 0.9477], ["O", 0.7897, 0.8369, 0.6344], ["O", 0.2003, 0.9879, 0.712], ["O", 0.4106, 0.2758, 0.6929], ["O", 0.4969, 0.5022, 0.9654], ["O", 0.0941, 0.2017, 0.7342], ["Mg", 0.0206, 0.6904, 0.9445], ["Mg", 0.1603, 0.0121, 0.9485], ["O", 0.6472, 0.8215, 0.5831], ["Mg", 0.4766, 0.6849, 0.9454], ["O", 0.1731, 0.8482, 0.5837], ["O", 0.6382, 0.1848, 0.6932], ["Mg", 0.4588, 0.6051, 0.8346], ["Mg", 0.508, 0.3422, 0.6554], ["Sr", 0.2752, 0.9121, 0.7549], ["O", 0.8186, 0.0899, 0.787], ["Sr", 0.4832, 0.9573, 0.8363], ["Sr", 0.0874, 0.3986, 0.6163], ["Sr", 0.5298, 0.4706, 0.7636], ["O", 0.5408, 0.7849, 0.8574], ["Mg", 0.679, 0.9903, 0.9444], ["O", 0.8394, 0.6712, 0.9664], ["Mg", 0.7038, 0.6366, 0.7139], ["O", 0.4879, 0.4693, 0.8567], ["Mg", 0.0132, 0.0503, 0.9063], ["Mg", 0.6602, 0.1503, 0.6007], ["O", 0.5238, 0.8393, 0.9175], ["Mg", 0.1345, 0.4058, 0.7383], ["Sr", 0.9309, 0.2102, 0.8288], ["O", 0.9977, 0.1344, 0.8707], ["Sr", 0.258, 0.3323, 0.8797], ["Sr", 0.9013, 0.2665, 0.6937], ["O", 0.997, 0.5148, 0.5856], ["O", 0.0285, 0.2178, 0.6582], ["O", 0.7595, 0.0323, 0.7233], ["O", 0.8304, 0.1589, 0.5851], ["O", 0.5534, 0.6513, 0.7988], ["O", 0.6976, 0.4886, 0.6407], ["O", 0.5193, 0.0059, 0.9663], ["Mg", 0.3085, 0.3369, 0.9449], ["O", 0.3197, 0.6616, 0.9672], ["O", 0.9933, 0.0057, 0.5869], ["Sr", 0.653, 0.403, 0.836], ["O", 0.3328, 0.1776, 0.9666], ["Sr", 0.8287, 0.7126, 0.7938], ["O", 0.8328, 0.66, 0.584], ["O", 0.3266, 0.6635, 0.5844], ["O", 0.2235, 0.1697, 0.9173], ["O", 0.6927, 0.5004, 0.9131], ["Sr", 0.0467, 0.781, 0.8817], ["Mg", 0.3436, 0.0639, 0.6827], ["O", 0.7707, 0.7487, 0.75], ["O", 0.4515, 0.9395, 0.7903], ["Sr", 0.2764, 0.4172, 0.6736], ["Sr", 0.7158, 0.0228, 0.8851], ["O", 0.4303, 0.8302, 0.7364], ["O", 0.2722, 0.6122, 0.6437], ["O", 0.1678, 0.8459, 0.9666], ["O", 0.8273, 0.1518, 0.9682], ["O", 0.0019, 0.0037, 0.9685], ["Sr", 0.3233, 0.6526, 0.786], ["Mg", 0.167, 0.5126, 0.9446], ["Sr", 0.8345, 0.4165, 0.8911], ["Sr", 0.4808, 0.628, 0.6146], ["Mg", 0.8821, 0.5092, 0.7568], ["Mg", 0.784, 0.9688, 0.6059], ["O", 0.4212, 0.9193, 0.6796], ["O", 0.7234, 0.4773, 0.7297], ["Sr", 0.9545, 0.9375, 0.7197], ["Sr", 0.3407, 0.8464, 0.6162], ["Mg", 0.835, 0.6891, 0.6512], ["O", 0.191, 0.3245, 0.5838], ["Mg", 0.5644, 0.0858, 0.6579], ["O", 0.7149, 0.2096, 0.8469], ["O", 0.3285, 0.5109, 0.7522], ["O", 0.728, 0.4474, 0.7894]]}, "definitions": "The barrier for holes is the channel's valence edge less the insulator's, and that for electrons is the insulator's conduction edge less the channel's. By our own rule, the glass's valence edge passes over one filled level for every 20 anions, which in oxides usually puts it 0.2 to 0.7 eV under the highest, and with nitrogen can put it further. Its conduction edge passes over up to as many empty levels that are spread over fewer than ten atoms.", "run_times": ["r²SCAN and HSE06 on the channel's crystal (8 atoms): 8 s on 16 vCPUs (Intel Xeon).", "melt, quench and vibrations of the glass with PET-MAD, 6 runs (116 atoms): 2,060 to 2,735 s each on 4 vCPUs (AMD EPYC).", "r²SCAN relaxation of the glass in the DFT code, 6 runs (116 atoms): 131 to 851 s each on 16 vCPUs (AMD EPYC).", "levels of the glass in the DFT code, once with HSE06 and twice with dielectric-dependent PBE0, 6 runs (116 atoms): 345 to 571 s each on 16 vCPUs (AMD EPYC, Intel Xeon).", "melt and quench of the insulator on the channel with PET-MAD, 10 runs (288 atoms): 709 to 2,894 s each on 16 vCPUs (AMD EPYC, Intel Xeon).", "r²SCAN relaxation of the stack in the DFT code, 10 runs (384 atoms): 237 to 1,064 s each on 16 vCPUs (AMD EPYC, Intel Xeon)."]}